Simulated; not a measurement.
{"formula": "MnMo2Se4S2", "space_group": "Cc", "property": "band gap", "method": {"name": "HSE06, without phonons or spin–orbit coupling", "program": "dft", "known_error": "In our tests on 44 magnetic insulators of 3d metals, HSE06 missed the measured gap, mostly an edge of absorption, by 0.7 eV on average, and was usually too wide."}, "notes": ["Whether the gap is direct is judged in the zone of the magnetic cell, which is twice as large as the crystal's primitive cell and folds its bands.", "HSE06 can hold up moments and open a false gap in a compound that is really a metal, as many with one d electron or a mixed valence are.", "The remaining notes are on the crystal's structure and ground state.", "r²SCAN+rVV10 can choose the wrong magnetic order, or give one to a crystal that really has none."], "caution": "The crystal's structure or ground state is in some doubt; see the notes after the results.", "structure": {"cell": {"a": 37.712, "b": 3.29, "c": 5.715, "beta": 92.87}, "sites": [["Mn", "4a", 0, 0.2396, 0], ["Mo", "4a", 0.1623, 0.2501, 0.3881], ["Mo", "4a", 0.3363, 0.2499, 0.7791], ["Se", "4a", 0.1182, 0.2499, 0.7066], ["Se", "4a", 0.2064, 0.2499, 0.7358], ["Se", "4a", 0.2922, 0.25, 0.4314], ["Se", "4a", 0.3804, 0.2501, 0.4606], ["S", "4a", 0.0366, 0.2559, 0.3462], ["S", "4a", 0.4633, 0.2438, 0.822]], "relaxed_in": "r²SCAN+rVV10", "starting_structure": "a calculated one from the Alexandria database"}, "values": {"band_gap_eV": 0.56, "gap_type": "indirect", "least_direct_gap_eV": 0.88}, "ground_state": {"method": "r²SCAN+rVV10", "program": "dft", "energy_above_hull_meV_per_atom": 96, "band_gap_eV": 0.32, "magnetic_order": "antiferromagnetic", "kind_of_order_is_decided_in_this_method": false}, "notes_on_the_results": {"notes": ["The remaining notes are on the crystal's structure and ground state.", "The crystal's relaxation began in space group P3m1 with 9 atoms in the primitive cell, and didn't keep that symmetry.", "The magnetic order is undecided, since the states that were compared may fill their orbitals differently."]}, "run_times": {"this_property": ["HSE06 single point with band energies, 2 runs (36 atoms, 12 k-points, bands at 8 k-points, spin-polarised): 5.1 to 5.8 min each on 32 vCPUs (AMD EPYC).", "PBEsol+U single point, 4 runs (36 atoms, 9 k-points, spin-polarised): 50 to 99 s each on 4 vCPUs (AMD EPYC), summing to 4.5 min.", "PBEsol+U search for the lowest filling of the orbitals (36 atoms, 9 k-points, spin-polarised, light settings): 20 min on 16 vCPUs (AMD EPYC).", "Together these used 12 vCPU-hours."]}}